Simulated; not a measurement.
{"formula": "HgZnS2", "space_group": "P-4m2", "property": "band gap", "method": {"name": "HSE06, without phonons or spin–orbit coupling, but for the values that name the coupling", "program": "dft", "known_error": "In our tests on 150 semiconductors to which it gave 1 to 4 eV, HSE06 missed the measured gap by 0.3 eV on average, and was up to about 1 eV too narrow in ionic ones."}, "notes": ["The change that spin–orbit coupling makes to the gap is from HSE06 made self-consistent with it."], "caution": "The crystal's structure or ground state is in some doubt; see the notes after the results.", "structure": {"cell": {"a": 3.962, "c": 5.75}, "sites": [["Hg", "1a", 0, 0, 0], ["Zn", "1c", 0.5, 0.5, 0.5], ["S", "2g", 0, 0.5, 0.2797]], "relaxed_in": "r²SCAN", "starting_structure": "a calculated one from the Open Quantum Materials Database"}, "values": {"band_gap_eV": 1.54, "gap_type": "direct", "valence_top_at": "Γ", "conduction_bottom_at": "Γ", "least_direct_gap_eV": 1.54, "band_gap_with_spin_orbit_eV": 1.53, "least_direct_gap_with_spin_orbit_eV": 1.53}, "ground_state": {"method": "r²SCAN", "program": "dft", "energy_above_hull_meV_per_atom": 34, "band_gap_eV": 0.91, "band_gap_with_spin_orbit_eV": 0.89, "magnetic_order": "none"}, "notes_on_the_results": {"notes": ["The remaining notes are on the crystal's structure and ground state.", "Learned potentials relaxed some other structures of this formula and put them higher, and DFT didn't calculate them, so one may still be lower."]}, "run_times": {"this_property": ["HSE06 single point with band energies (4 atoms, 245 k-points, bands at 2 k-points): 29 s on 16 vCPUs (AMD EPYC).", "HSE06 single point (4 atoms, 75 k-points): 5 s on 16 vCPUs (AMD EPYC).", "HSE06+SOC single point (4 atoms, 75 k-points): 24 s on 16 vCPUs (AMD EPYC).", "Together these used 15 vCPU-minutes."]}}